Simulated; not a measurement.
{"formula": "WCo3", "space_group": "P6_3/mmc", "property": "thermal expansion", "method": {"name": "the quasi-harmonic approximation to first order (Grüneisen's relation), by finite displacements in r²SCAN", "program": "The DFT code for the forces and stresses, with our own scripts for the phonons and their sums", "known_error": "In our test of r²SCAN on 24 metals, mostly elements, the mean coefficient near 300 K was typically 10% from the measured one, and nine in ten were within 27%, while along an axis r²SCAN and PBEsol differed by up to 7 × 10⁻⁶/K in seven metals, and by 17 in a layered one."}, "notes": ["The phonons are frozen waves at 2 special wavevectors, in supercells of up to 32 atoms, with the crystal pulled and pushed by up to 0.8%.", "The wavevectors were chosen by the learned potential PET-OMat, which gives 8.2 × 10⁻⁶/K for the mean coefficient, on a structure that the potential relaxed and DFT didn't. In our tests such a set typically missed a denser one's mean coefficient by 1%, and one time in ten by 4%, and an axis by three times as much.", "The modes and the stiffness are kept as at 0 K, so above 300 K a real crystal's coefficient usually rises further than these do.", "The full quasi-harmonic approximation, which lets the crystal soften as it swells and here, as a simplification, takes each frequency as a straight line in the strain, is no surer than the first order.", "In our test, a finer set of wavevectors typically moved the Grüneisen parameter of a group of modes by under 0.1, but by up to 0.4, and its mean frequency by up to 6%.", "The listed modes are at the volume of 0 K, and their Grüneisen parameters are for pressure from all sides. A single mode's is less sure than a group's, above all at a low frequency.", "In a metal the axes are much less sure than their mean.", "Left out are defects, melting and other changes of phase, and any anharmonicity beyond the modes' shift with strain.", "The spins are held in their order of 0 K at every temperature, so the change of volume as that order is lost, as in Invar, is left out too, as is their heat capacity.", "In our test the first-order coefficient in plain r²SCAN was 15% too low for Ti, and 11% for Cu.", "Heat's excitation of an ion's low-lying d or f levels isn't calculated, so where such levels are unequally filled the axes can be far off.", "In our test of r²SCAN on magnetic metals, the mean coefficient was 1% too high for Fe, 18% too high for Co, 19% too low for Ni (against values from memory), and 2.4 times the measured one for Cr, which is near its Néel point.", "A mean coefficient is over the directions, and at one temperature unless a range is named. The bulk moduli are Reuss's bound. Those at 0 and 300 K are the static lattice's at those temperatures' volumes, so they have only the softening that comes from swelling. The modes are grouped by frequency, and their Grüneisen parameters are weighted by heat capacity. Those, the thermal pressures and any compliances are at the volume of 0 K with zero-point motion, and the mean coefficient is the thermal pressure over three times the modulus there.", "The values leave out spin–orbit coupling.", "The remaining notes are on the crystal's structure and ground state.", "r²SCAN puts the magnetic metals Cr, Fe and Co too low in energy beside many of their compounds, so one that has been made can seem unstable, most of all where that element is among its competing phases.", "A non-collinear magnetic order, of which none was calculated, may be lower.", "r²SCAN can give a metal moments that are too large, or that the real one lacks, and can choose the wrong order."], "caution": "The crystal's structure or ground state is in some doubt; see the notes after the results.", "structure": {"cell": {"a": 5.071, "c": 4.131}, "sites": [["W", "2c", "1/3", "2/3", 0.25], ["Co", "6h", 0.8373, 0.6746, 0.25]], "relaxed_in": "r²SCAN", "starting_structure": "a measured one from the Crystallography Open Database"}, "values": {"mean_linear_expansion_at_300_K_1e-6_per_K": 8.7, "expansion_by_axis_at_300_K_1e-6_per_K": {"a": 8.7, "b": 8.7, "c": 8.7}, "thermal_pressure_by_axis_at_300_K_MPa_per_K": {"a": 6.5, "b": 6.5, "c": 6.2}, "compliances_at_0_K_per_TPa": {"S11 + S12": 1.77, "S13": -0.45, "S33": 2.36}, "mean_linear_expansion_by_temperature_1e-6_per_K": {"100 K": 4.7, "200 K": 7.8, "300 K": 8.7, "400 K": 9.1, "500 K": 9.3, "700 K": 9.4, "1000 K": 9.5, "1300 K": 9.5}, "mean_linear_expansion_from_300_to_1000_K_1e-6_per_K": 9.3, "fully_quasi_harmonic_expansion_at_300_K_1e-6_per_K": 9.2, "mean_gruneisen_parameter_at_300_K": 1.91, "mean_frequency_by_third_of_the_modes_cm-1": {"lowest": 141, "middle": 217, "highest": 271}, "gruneisen_parameter_by_third_of_the_modes": {"lowest": 1.8, "middle": 2.0, "highest": 2.0}, "part_of_mean_expansion_by_third_of_the_modes_1e-6_per_K": {"lowest": 2.9, "middle": 3.0, "highest": 2.9}, "thermal_pressure_at_300_K_MPa_per_K": 6.4, "zero_point_swelling_percent_of_volume": 0.44, "volume_at_300_K_Å3_per_atom": 11.61, "density_at_300_K_g_per_cm3": 12.9, "static_bulk_modulus_GPa": 248, "bulk_modulus_at_0_K_GPa": 243, "bulk_modulus_at_300_K_GPa": 238, "heat_capacity_at_constant_pressure_at_300_K_J_per_K_mol_atoms": 23.6, "specific_heat_at_300_K_J_per_g_K": 0.262, "electrons_part_of_heat_capacity_J_per_K_mol_atoms": 0.4, "calculated_wavevectors": [{"at": "M", "percent_of_zone": 50.0, "modes_as_cm-1_and_gruneisen_parameter": [[97, 1.5], [102, 1.7], [103, 1.8], [108, 1.8], [152, 1.6], [155, 2.2], [158, 1.8], [182, 2.38], [195, 1.9], [209, 1.85], [213, 1.89], [215, 1.99], [233, 1.52], [242, 1.38], [246, 2.4], [250, 2.18], [251, 1.73], [257, 2.49], [264, 1.8], [268, 2.03], [270, 1.98], [271, 1.97], [274, 2.16], [282, 1.75]]}, {"at": "L", "percent_of_zone": 50.0, "modes_as_cm-1_and_gruneisen_parameter": [[124, 1.8], [124, 1.8], [138, 1.6], [138, 1.6], [152, 1.6], [152, 1.6], [185, 2.14], [185, 2.14], [189, 2.29], [189, 2.29], [202, 1.9], [202, 1.9], [215, 1.97], [215, 1.97], [233, 2.14], [233, 2.14], [241, 2.24], [241, 2.24], [268, 2.09], [268, 2.09], [279, 2.07], [279, 2.07], [307, 1.84], [307, 1.84]]}]}, "measured": ["Measured: volume 11.69 Å³/atom (diffraction)."], "ground_state": {"method": "r²SCAN", "program": "dft", "energy_above_hull_meV_per_atom": 88, "magnetic_order": "antiferromagnetic"}, "notes_on_the_results": {"notes": ["No mode at these wavevectors has a negative Grüneisen parameter.", "In DFT the crystal has no imaginary mode at the wavevectors that were calculated for these numbers, near the volume that zero-point motion gives it. The electrons are smeared by 0.25 eV, which can hide an instability that comes from states near the Fermi level. The crystal is stable throughout the zone in the learned potential PET-OMat, on a structure that the potential relaxed and DFT didn't.", "A separate calculation of its harmonic spectrum, by frozen waves, found no imaginary mode at its own wavevectors.", "The remaining notes are on the crystal's structure and ground state.", "In its magnetic order, a distortion strains the crystal by up to 0.6% and shifts atoms by up to 0.01 Å, which is averaged out in the structure that is given."]}, "run_times": {"this_property": ["The learned potential PET-OMat, relaxation, and quasi-harmonic phonons in supercells (8-atom unit cell): 90 s on 4 vCPUs (Intel Xeon).", "r²SCAN single point, 13 runs (16 atoms, 448 k-points, spin-polarised): 45 s to 3.1 min each on 4 vCPUs, summing to 17 min.", "r²SCAN single point, 39 runs (spin-polarised): from 19 s (16 atoms, 448 k-points) to 1.9 min (32 atoms, 72 k-points) on 16 vCPUs, summing to 39 min.", "Together these used 12 vCPU-hours."]}}